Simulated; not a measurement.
{"kind": "a ferroelectric domain wall in a random alloy", "material": "Al₀.₉₁₇Yb₀.₀₈₃N", "phase": "wurtzite (P6₃mc), whose non-polar parent has flat hexagonal layers. That phase is assumed, and needn't be the stable one, nor switch in practice", "condition": "on its own relaxed lattice", "wall": "180° wall on (11-20), the armchair inversion boundary", "method": "Plane-wave PAW DFT at 0 K, with no applied field and no zero-point energy, in the DFT code, whose builds are named with the runs below. The main method is r²SCAN+rVV10, on whose forces the structures were relaxed. The periodic cell has 240 sites and two walls, and is 24 Å long. It holds one random arrangement (number 1), with the guests spread evenly over the planes, and its lattice is the single domain's, relaxed in the host's shape. The wall's energy is the mean of four walls, from two cells in which the domains have changed places, so that the alloy's local preference for either domain cancels. One wall was then put at four places, 1.6 Å apart, which climbing elastic bands join, with the wall held flat, so that all the rows of atoms in one plane reverse together. A wall that moves row by row meets lower barriers. The learned potential PET-MAD proposed starts and steps. It relaxed 6 shaken copies of each single domain, 11 of each place of the wall and several starting paths for each band, and DFT tried the lowest. A copy of a single domain in which a row had reversed wasn't counted, though in a rich alloy one can be lower. The values in r²SCAN, PBEsol, LDA and HSE06 are single points on the main method's structures, stretched as each one's lattice of the pure host is, which tend to agree better than separate relaxations would. In a rich alloy the pure host's stretch leaves the other methods under stress. The DFT code's energies are on a shifted 2×2×1 k-mesh, at a cutoff of 540 eV (510 in HSE06). Its search for lower electronic states was on for each of those points, which were closed shells, without spin. Yb's 4f shell is held in the core, as in a 3+ ion.", "numerical_checks": "One arrangement in a small cell is only a sample. Along one series of AlScN the wall's energy strayed from a smooth trend by up to about 20%. Barriers hold only for the cell that is named, since in AlN eight lone defects' effects on one changed by 100% of their mean size, on average, in a cell of twice the area.", "series": ["The 180° wall on (11-20), the armchair inversion boundary, in AlN alloyed with Yb, in arrangement 1, changing the share of its Al that is replaced", "The 180° wall on (11-20), the armchair inversion boundary, in AlN with about 8% of its Al replaced, in arrangement 1, changing the guests"], "lab_check": "No measured barrier or binding energy was found, nor any directly measured wall energy, so those are unchecked. The main method met five of six marks on walls' structure and gap, which were set beforehand. At GaN's (10-10) wall one domain's Ga layers lie 7.5 pm along c from the other's N layers, against a measured 8 ± 1 (7% less), and the wall expands by 4.7 pm, against 0 ± 4, which is the miss (1.7% of the planes' spacing; Labat et al., doi:10.1021/acsnano.5b03857). That plane is lower than (11-20), as is seen. The gap there is unchanged within 0.4%, where luminescence suggests a fall of 0.55% (arXiv:1607.04036). That met its mark only barely, so small changes of a gap shouldn't be trusted. In GaN with 31% Sc, the steps between facing columns are 2% larger for the metals, and 15% smaller for N, than those imaged in a film that its authors modelled at that share (arXiv:2312.08645).", "wall_energy_mJ_per_m2": {"r²SCAN+rVV10": 257, "r²SCAN": 243, "PBEsol": 251, "LDA": 265, "HSE06": 245}, "mean_barrier_of_the_three_steps_in_both_directions_mJ_per_m2": {"r²SCAN+rVV10": 277, "r²SCAN": 277, "PBEsol": 252, "LDA": 266, "HSE06": 273}, "agreement": "The methods agree on the sign of the wall's energy, and span 8% of the largest value. The methods agree on the sign of the mean barrier to one step of the wall, and span 9% of the largest value.", "frame": "The wall lies in the xy plane, with the domain A above it and B below, and a step moves it upwards, so that B grows. From the non-polar parent, A's cations are shifted against its anions towards +x, and B's towards −x, and at a 90° wall both towards +z as well. A row is a line of atoms along x.", "steps": [{"band": 1, "cations_in_the_rows_that_reverse": {"Al": 8}, "barrier_upwards_and_downwards_eV": {"r²SCAN+rVV10": [2.09, 2.049], "r²SCAN": [2.091, 2.052], "PBEsol": [1.921, 1.88], "LDA": [1.991, 1.95], "HSE06": [2.065, 2.019]}}, {"band": 2, "cations_in_the_rows_that_reverse": {"Al": 7, "Yb": 1}, "barrier_upwards_and_downwards_eV": {"r²SCAN+rVV10": [1.85, 1.874], "r²SCAN": [1.867, 1.882], "PBEsol": [1.694, 1.714], "LDA": [1.762, 1.778], "HSE06": [1.826, 1.853]}}, {"band": 3, "cations_in_the_rows_that_reverse": {"Al": 7, "Yb": 1}, "barrier_upwards_and_downwards_eV": {"r²SCAN+rVV10": [1.832, 1.691], "r²SCAN": [1.843, 1.696], "PBEsol": [1.665, 1.555], "LDA": [1.724, 1.624], "HSE06": [1.812, 1.66]}}], "in_r²SCAN+rVV10": {"lattice_Å": {"a": 3.155, "c": 5.025}, "shift_between_the_domains_as_a_share_of_the_pure_host's": 0.998, "wall's_area_in_the_cell_Å2": 109.8, "pure_host's_wall_energy_mJ_per_m2": 299, "bonds_and_charges": {"about": "An ion's neighbours are the counter-ions within 1.27 times the mean of its three shortest bonds.", "in_a_single_domain": {"Al": {"ions_by_number_of_neighbours": {"4": 110}, "shortest_mean_longest_bond_Å": [1.831, 1.899, 1.976], "least_and_most_Bader_charge": [2.49, 2.5]}, "N": {"least_and_most_Bader_charge": [-2.5, -2.17]}, "Yb": {"ions_by_number_of_neighbours": {"4": 10}, "shortest_mean_longest_bond_Å": [2.105, 2.149, 2.196], "least_and_most_Bader_charge": [1.9, 1.93]}}, "within_2.9_Å_of_the_walls": {"Al": {"ions_by_number_of_neighbours": {"4": 59}, "shortest_mean_longest_bond_Å": [1.823, 1.893, 2.039], "least_and_most_Bader_charge": [2.49, 2.5]}, "N": {"least_and_most_Bader_charge": [-2.51, -2.17]}, "Yb": {"ions_by_number_of_neighbours": {"4": 4, "5": 1}, "shortest_mean_longest_bond_Å": [2.091, 2.173, 2.661], "least_and_most_Bader_charge": [1.9, 1.93]}}}}, "gap_on_the_k-mesh,_which_misses_Γ,_in_a_single_domain_and_with_the_walls_eV": {"r²SCAN+rVV10": [4.91, 4.86], "HSE06": [5.7, 5.66]}, "structure_in_r²SCAN+rVV10": {"about": "The atoms within 2.9 Å of the plane where the domains were joined, in Å.", "cell": [[10.049, 0.0, 0.0], [0.0, 10.93, 0.0], [-0.022, 2.787, 23.741]], "atoms": ["Al -0.296 4.457 -2.378", "Al 2.126 6.286 -2.366", "N 0.238 6.285 -2.330", "N 2.635 4.469 -2.387", "Al -0.274 9.947 -2.346", "Al 2.258 0.824 -2.413", "N 0.368 0.804 -2.417", "N 2.846 9.945 -2.393", "Yb 4.811 4.355 -2.331", "Al 7.338 6.293 -2.359", "N 5.494 6.334 -2.197", "N 7.812 4.460 -2.419", "Al 4.759 10.012 -2.395", "Al 7.273 0.844 -2.463", "N 5.356 0.886 -2.421", "N 7.875 9.957 -2.362", "Al -0.181 1.768 -0.898", "Al 2.161 3.543 -0.819", "N 0.261 3.573 -0.803", "N 2.805 1.771 -0.854", "Al -0.251 7.242 -0.798", "Al 2.262 8.992 -0.853", "N 0.337 9.019 -0.827", "N 2.800 7.193 -0.842", "Al 4.740 1.688 -0.841", "Al 7.350 3.540 -0.803", "N 5.462 3.357 -0.549", "N 7.979 1.835 -1.068", "Al 4.733 7.230 -0.804", "Al 7.235 8.928 -0.890", "N 5.308 8.984 -0.916", "N 7.910 7.202 -0.846", "Al 0.461 9.934 0.827", "Al 2.869 0.760 0.774", "N 0.038 0.840 0.781", "N 2.360 9.895 0.819", "Al 0.378 4.508 0.852", "Al 2.912 6.255 0.822", "N -0.153 6.304 0.856", "N 2.293 4.488 0.822", "Al 5.387 9.813 0.766", "Yb 7.868 0.786 0.782", "N 4.817 0.620 0.652", "N 7.284 9.709 0.788", "Al 5.499 4.532 0.900", "Al 7.969 6.294 0.802", "N 4.827 6.281 0.807", "N 7.447 4.490 0.880", "Al 0.477 7.211 2.381", "Al 2.930 9.015 2.380", "N -0.186 9.017 2.369", "N 2.375 7.201 2.378", "Al 0.487 1.740 2.393", "Al 2.890 3.633 2.386", "N -0.125 3.556 2.421", "N 2.463 1.734 2.405", "Al 5.401 7.209 2.330", "Al 7.945 8.986 2.344", "N 4.815 9.010 2.357", "N 7.273 7.256 2.220", "Yb 5.262 1.740 2.436", "Al 8.005 3.546 2.455", "N 4.741 3.805 2.413", "N 7.418 1.800 2.584"]}, "run_times": ["r²SCAN+rVV10 relaxation of the unit cell, with starts or steps proposed by the learned potential PET-MAD, and its Berry phases (4 atoms): 26 s on 8 vCPUs (AMD EPYC).", "r²SCAN+rVV10 relaxations and elastic bands of a clean wall in the DFT code, with starts or steps proposed by the learned potential PET-MAD (60 atoms): 322 s on 8 vCPUs (AMD EPYC).", "r²SCAN+rVV10 single points, with a search for lower electronic states (60 atoms): 61 s on 8 vCPUs (AMD EPYC).", "r²SCAN+rVV10 relaxations of the alloy's two single domains, in the DFT code, with starts or steps proposed by the learned potential PET-MAD (240 atoms): 791 s on 16 vCPUs (Intel Xeon).", "r²SCAN+rVV10 relaxations of the alloy with the wall at one place, in the DFT code, with starts or steps proposed by the learned potential PET-MAD, 5 runs (240 atoms): 212 to 390 s each on 16 vCPUs (AMD EPYC, Intel Xeon).", "r²SCAN+rVV10 elastic bands of one step of the wall, in the DFT code, with starts or steps proposed by the learned potential PET-MAD, 3 runs (240 atoms): 1,132 to 3,757 s each on 16 vCPUs (AMD EPYC, Intel Xeon).", "r²SCAN+rVV10 single points, with a search for lower electronic states (240 atoms): 1,048 s on 16 vCPUs (AMD EPYC).", "r²SCAN relaxation of the unit cell, with starts or steps proposed by the learned potential PET-MAD, and its Berry phases (4 atoms): 22 s on 8 vCPUs (AMD EPYC).", "r²SCAN single points, with a search for lower electronic states (240 atoms): 3,157 s on 16 vCPUs (Intel Xeon).", "PBEsol relaxation of the unit cell, with starts or steps proposed by the learned potential PET-MAD, and its Berry phases (4 atoms): 20 s on 8 vCPUs (AMD EPYC).", "PBEsol single points, with a search for lower electronic states (240 atoms): 894 s on 16 vCPUs (Intel Xeon).", "LDA relaxation of the unit cell, with starts or steps proposed by the learned potential PET-MAD, and its Berry phases (4 atoms): 17 s on 8 vCPUs (AMD EPYC).", "LDA single points, with a search for lower electronic states (240 atoms): 644 s on 16 vCPUs (AMD EPYC).", "HSE06 relaxation of the unit cell, with starts or steps proposed by the learned potential PET-MAD (4 atoms): 19 s on 8 vCPUs (AMD EPYC).", "HSE06 single points, with a search for lower electronic states (240 atoms): 161 s on one H100."]}